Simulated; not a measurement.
{"formula": "BiAsO4", "space_group": "I4_1/a", "property": "Seebeck coefficient against doping and temperature", "of": {"carriers": "electrons"}, "method": {"name": "Boltzmann equation at a constant relaxation time, on HSE06's bands with spin–orbit coupling, as our own script fitted them to its levels and r²SCAN's", "program": "The DFT code and BoltzTraP2 26.3.1", "known_error": "In our only tests with gaps over 1 eV in r²SCAN, on three oxides and TiCoSb, whose gaps reach 2.2 eV, it fell short of all 14 measured coefficients, typically by a third."}, "notes": ["BoltzTraP2 interpolated the bands from 318 k-points that symmetry leaves distinct, and misses further points near the edges by about 1 meV.", "Each mass is that of one parabolic band with as many electrons and the same conductivity or Seebeck coefficient.", "The values without an axis are for grains of all orientations side by side.", "While one sign of carrier conducts, the coefficient depends on how the relaxation time changes with energy, and not on its length. The second set of values has scattering in proportion to the density of states, which in doped crystals missed measurements by more, nearly always falling short, and sometimes had the wrong sign.", "The highest power factor is sought among the dopings of 10¹⁷ to 10²¹ per cm³ that give the coefficient the carriers' own sign, and leave the Fermi level within 0.5 eV of the gap.", "Doping only moves the Fermi level in the static crystal's bands, which is crude at 10²¹ per cm³. Phonon drag and polarons are left out, and whether the crystal can be so doped or so heated isn't calculated.", "The remaining notes are on the crystal's structure and ground state.", "With spin–orbit coupling a gap in r²SCAN is usually too narrow, so it needn't be nearer the real one than the gap without."], "structure": {"origin_choice": 2, "cell": {"a": 5.096, "c": 11.702}, "sites": [["Bi", "4a", 0, 0.25, 0.125], ["As", "4b", 0, 0.25, 0.625], ["O", "16f", 0.14, 0.0044, 0.7023]], "relaxed_in": "r²SCAN", "starting_structure": "a calculated one from the Materials Project"}, "values": {"net_doping_per_cm3": [1e+18, 1e+19, 1e+20, 1e+21], "seebeck_coefficient_microvolt_per_K": {"300 K": [-569, -371, -185, -56], "600 K": [-662, -464, -270, -104], "900 K": [-715, -517, -321, -139]}, "seebeck_coefficient_with_scattering_by_density_of_states_microvolt_per_K": {"300 K": [-512, -316, -135, -15], "600 K": [-600, -402, -209, -45], "900 K": [-652, -453, -257, -78]}, "seebeck_coefficient_by_axis_microvolt_per_K": {"a": {"300 K": [-569, -372, -186, -60], "600 K": [-666, -468, -274, -110], "900 K": [-721, -523, -326, -145]}, "c": {"300 K": [-566, -369, -182, -46], "600 K": [-652, -454, -259, -85], "900 K": [-699, -501, -304, -119]}}, "conductivity_over_relaxation_time_1e18_per_ohm_m_s": {"300 K": [0.04, 0.4, 3.9, 31], "600 K": [0.034, 0.34, 3.3, 27], "900 K": [0.028, 0.28, 2.8, 23]}, "conductivity_over_relaxation_time_by_axis_1e18_per_ohm_m_s": {"a": {"300 K": [0.043, 0.42, 4.1, 34], "600 K": [0.037, 0.37, 3.6, 30], "900 K": [0.031, 0.31, 3.1, 26]}, "c": {"300 K": [0.034, 0.34, 3.3, 24], "600 K": [0.028, 0.28, 2.7, 20], "900 K": [0.022, 0.22, 2.1, 16]}}, "fermi_level_above_the_conduction_band_bottom_eV": {"300 K": [-0.11, -0.05, 0.03, 0.17], "600 K": [-0.27, -0.15, -0.03, 0.15], "900 K": [-0.47, -0.29, -0.1, 0.12]}, "conductivity_mass_in_electron_masses": {"300 K": [0.71, 0.71, 0.73, 0.92], "600 K": [0.82, 0.83, 0.85, 1.0], "900 K": [1.0, 1.0, 1.0, 1.2]}, "seebeck_mass_in_electron_masses": {"300 K": [1.8, 1.8, 1.8, 1.9], "600 K": [1.8, 1.9, 1.9, 1.9], "900 K": [1.9, 1.9, 1.9, 1.8]}, "highest_power_factor_over_relaxation_time_1e10_W_per_m_K2_s": {"300 K": 14, "600 K": 33, "900 K": 46}, "doping_at_that_power_factor_per_cm3": {"300 K": 2e+20, "600 K": 4e+20, "900 K": 6e+20}, "seebeck_coefficient_at_that_power_factor_microvolt_per_K": {"300 K": -139, "600 K": -156, "900 K": -173}, "gap_of_these_bands_eV": 3.84}, "ground_state": {"method": "r²SCAN", "program": "dft", "energy_above_hull_meV_per_atom": 0, "magnetic_order": "none"}, "notes_on_the_results": {"notes": ["The bands are r²SCAN's, corrected by a fit to HSE06's own levels at 38 k-points. Near the edges the fit misses a point that is left out of it by about 3 meV, on average.", "The bands have a gap of 3.84 eV, against a gap of 3.05 eV in r²SCAN with spin–orbit coupling.", "Within 0.3 eV of their bottom, the conduction bands have minima at a point near k = (0.55, 0.12, 0) (4 valleys). Here k is in the reciprocal axes of the conventional cell. Valleys with a barrier of under 15 meV between them count as one.", "The remaining notes are on the crystal's structure and ground state.", "Without spin–orbit coupling, a wide gap in r²SCAN of an oxide of Bi is typically within about 10% of the measured edge of absorption."]}, "run_times": {"this_property": ["r²SCAN+SOC single point with band energies, 6 runs (12 atoms, 75 k-points): from 6 s (bands at 9 k-points) to 25 s (bands at 125 k-points) on 16 vCPUs (AMD EPYC), summing to 90 s.", "Gaussian-process model of a hybrid's correction to the bands, 3 runs: 1 to 2 s each on 4 vCPUs (AMD EPYC), summing to 5 s.", "HSE06+SOC single point with band energies, 2 runs (12 atoms, 32 k-points, light settings): 44 s (bands at 12 k-points) and 51 s (bands at 18 k-points) on 16 vCPUs (AMD EPYC).", "BoltzTraP2, band interpolation and Boltzmann transport (12 atoms, 6 bands, 318 irreducible k-points): 4 s on 4 vCPUs (AMD EPYC).", "BoltzTraP2, band interpolation and search for valleys (12 atoms, 6 bands, 318 irreducible k-points): 3 s on 4 vCPUs (AMD EPYC).", "Together these used 50 vCPU-minutes."]}}